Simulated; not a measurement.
{"formula": "Zn2Pt2O7", "space_group": "Fd-3m", "property": "orbital make-up of the electronic states", "method": {"name": "r²SCAN, with Löwdin's projections of the states", "program": "our DFT code", "known_error": "In our tests on 61 crystals, our DFT code and VASP agreed within 0.05 eV on a centre and 1 point on a share nine times in ten, but another choice of orbitals often changes a share by 10 to 60% of itself, and typically moves a centre by 0.1 eV, or by 0.3 for an early metal's d and 0.7 for a metal's p."}, "notes": ["Our DFT code projects the states on free atoms' orbitals, made orthogonal by Löwdin's method, and our own script averages over energy, so counts and shares are approximate.", "A shell's centre is the mean energy of the middle 80% of its filled states, over all its element's atoms, and its marks are the means around their 10% and 90% points. Its count includes its share of the bonds, so a formally empty shell has one too.", "What a shell has below the lowest energy that is counted, as in the 2s bands of N, O and F, is left out, so its count can be short.", "In our tests against measurement (in arXiv:1505.05245 and arXiv:2007.11150), r²SCAN put the d states of Zn and Cd 1.6 to 3.2 eV too high.", "Energies are from the Fermi level, and states are counted down to −12 eV, or −17 for Zn 3d. A shell may have gaps between its marks, so its centre is a mean and needn't be a level. Weight in a distant band can pull a mark far out, and the centre too.", "Densities of states are of both spins, and are converged to about 5%, except beside narrow peaks and in dips. Those at the Fermi level are averaged over about 0.1 eV, so beside a steep edge they take in its tail.", "The rest of the states lies in shells that aren't named, such as most elements' outer s, or in no orbital, as between the atoms. Most metals' empty p shells aren't projected on, so their neighbours' counts and shares take in part of that weight.", "These states are calculated without spin–orbit coupling, which would split Pt 5d.", "The remaining notes are on the crystal's structure and ground state.", "Without a U, r²SCAN can turn an insulating oxide or halide with moments into a metal.", "r²SCAN can give a metal moments that are too large, or that the real one lacks, and can choose the wrong order."], "values": {"filled_shells": {"Zn 3d": {"electrons_per_atom": 9.9, "centre_eV": -4.99, "lower_mark_eV": -5.7, "upper_mark_eV": -3.9}, "Pt 5d": {"electrons_per_atom": 7.3, "centre_eV": -4.38, "lower_mark_eV": -7.8, "upper_mark_eV": -0.7}, "O 2p": {"electrons_per_atom": 4.9, "centre_eV": -3.44, "lower_mark_eV": -7.2, "upper_mark_eV": -0.7}}, "states_at_the_fermi_level_per_eV_per_atom": 0.57, "mean_states_per_eV_per_atom_in_ranges_from_the_fermi_level": {"−1.5 to 0 eV": 0.71, "−0.3 to 0 eV": 0.49, "0 to 0.3 eV": 0.43, "0 to 1.5 eV": 0.12}, "shares_at_the_fermi_level_percent": {"O 2p": 65, "Pt 5d": 29, "Zn 3d": 4, "the rest": 3}, "states_at_the_fermi_level_per_eV_per_atom_of_its_element": {"Zn 3d": 0.11, "Pt 5d": 0.9, "O 2p": 0.58}}, "structure": {"origin_choice": 2, "cell": {"a": 9.828}, "sites": [["Zn", "16c", 0, 0, 0], ["Pt", "16d", 0.5, 0.5, 0.5], ["O", "8a", 0.125, 0.125, 0.125], ["O", "48f", 0.4104, 0.125, 0.125]], "relaxed_in": "r²SCAN", "starting_structure": "a calculated one from the Alexandria database"}, "ground_state": {"method": "r²SCAN", "program": "our DFT code", "energy_above_hull_meV_per_atom": 126, "magnetic_order": "ferromagnetic"}, "notes_on_the_results": {"notes": ["Within 1.5 eV of the Fermi level the density of states, per eV and atom and averaged over about 0.1 eV, is highest (0.88) at −0.55 eV. Within 1.5 eV of the Fermi level it is lowest (0.000) at the upper end of that range.", "The remaining notes are on the crystal's structure and ground state.", "Spin–orbit coupling takes the ground state's largest spin moment from 0.29 to 0.18 μB."]}, "run_times": {"this_property": ["Our DFT code, r²SCAN single point with density of states (22 atoms, 6×6×6 k-mesh, 12×12×12 k-mesh for the density of states, spin-polarised): 32 s on 16 vCPUs (AMD EPYC)."]}}